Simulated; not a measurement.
{"formula": "Sr2NiPdIn4", "space_group": "Amm2", "property": "relaxed structure and formation energy", "method": {"name": "r²SCAN", "program": "dft", "known_error": "On alloys and other crystals with few anions or none in our tests, it missed measured formation enthalpies by 0.05 eV per atom and volumes by 1.5% on average. Its competing phases and elements may have used any of our builds. Put on one zero, their energies agreed within 0.13 meV per atom in nine of ten, but about one magnetic run in fifty ended in another state."}, "notes": ["A learned potential took the relaxation's first steps, and DFT finished it. No distortion of lower symmetry was looked for, except any that an order of spins or orbitals brings, so the crystal may be unstable against one.", "The hull is built from a list of measured and predicted phases of these elements, in the same method. Most of those were relaxed by a learned potential and then loosely by DFT, which in a few left the potential's cell as it was.", "In our tests the cohesive energies of 22 transition metals missed by 0.4 eV per atom on average, and a compound carries its elements' errors in proportion.", "The states at the Fermi level are averaged over about 0.1 eV.", "A label such as Sr1 counts that element's sites, in the structure's order.", "Our list of phases has no other structure of this formula, so none was compared."], "structure": {"cell": {"a": 7.841, "b": 4.449, "c": 11.071}, "sites": [["Sr", "2a", 0, 0, 0], ["Sr", "2b", 0.5, 0, 0.1093], ["Ni", "2a", 0, 0, 0.2754], ["Pd", "2b", 0.5, 0, 0.8323], ["In", "4c", 0.1876, 0, 0.7122], ["In", "4c", 0.2964, 0, 0.3931]], "relaxed_in": "r²SCAN", "before_relaxation": {"source": "a calculated one from the Open Quantum Materials Database", "space_group": "Amm2", "cell": {"a": 7.931, "b": 4.501, "c": 11.032}, "sites": [["Sr", "2a", 0, 0, 0], ["Sr", "2b", 0.5, 0, 0.1182], ["Ni", "2a", 0, 0, 0.2781], ["Pd", "2b", 0.5, 0, 0.838], ["In", "4c", 0.1889, 0, 0.7119], ["In", "4c", 0.296, 0, 0.4021]]}}, "values": {"formation_energy_eV_per_atom": -0.555, "energy_above_hull_meV_per_atom": 26, "cohesive_energy_eV_per_atom": 3.3, "band_gap_eV": 0.0, "states_at_fermi_level_per_eV_per_atom": 0.4, "unenhanced_sommerfeld_coefficient_mJ_per_K2_per_mol_of_atoms": 0.95, "density_g_per_cm3": 6.88, "volume_Å3_per_atom": 24.14, "magnetic_order": "none", "dimensions_of_bonding": 3, "is_polar": true, "nearest_neighbours_Å": {"Ni–In": 2.67, "Pd–In": 2.79, "Sr–Ni": 3.05, "Sr–Pd": 3.07}, "neighbours": {"Sr1": "3 Ni (1 at 3.05 and 2 at 3.34 Å) and 10 In (4 at 3.43, 2 at 3.51 and 4 at 3.55 Å)", "Sr2": "3 Pd (1 at 3.07 and 2 at 3.32 Å) and 10 In (4 at 3.50, 2 at 3.52 and 4 at 3.64 Å)", "Ni": "6 In (2 at 2.67 and 4 at 2.76 Å) and 3 Sr (1 at 3.05 and 2 at 3.34 Å)", "Pd": "6 In (2 at 2.79 and 4 at 2.82 Å) and 3 Sr (1 at 3.07 and 2 at 3.32 Å)", "In1": "2 Ni at 2.76 Å, 1 Pd at 2.79 Å, 3 In (1 at 2.94 and 2 at 3.11 Å) and 5 Sr (2 at 3.50, 1 at 3.51 and 2 at 3.55 Å)", "In2": "1 Ni at 2.67 Å, 2 Pd at 2.82 Å, 3 In (2 at 3.11 and 1 at 3.19 Å) and 5 Sr (2 at 3.43, 1 at 3.52 and 2 at 3.64 Å) [1 more In at 3.63 Å]"}, "lowest_mixture_of_other_formulas": [{"formula": "SrPdIn2", "space_group": "Cmcm", "share_of_atoms": 0.5, "formation_energy_eV_per_atom": -0.697, "structure_is_from": "the Materials Project"}, {"formula": "SrIn2", "space_group": "P6_3/mmc", "share_of_atoms": 0.375, "formation_energy_eV_per_atom": -0.621, "structure_is_from": "the Materials Project"}, {"formula": "Ni", "share_of_atoms": 0.125}], "energy_above_that_mixture_meV_per_atom": 26}, "notes_on_the_results": {"notes": ["The formation energy is relative to fcc Sr (ferromagnetic in r²SCAN, unlike the real metal; the moments lower that metal by about 8 meV per Sr atom), ferromagnetic fcc Ni, fcc Pd (ferromagnetic in r²SCAN, unlike the real metal; the moments lower that metal by about 10 meV per Pd atom) and tetragonal In.", "No lower state came from starting with parallel or opposed spins."]}, "run_times": {"relaxation_and_ground_state": ["The learned potential PET-OMat, first guess at the structure, which DFT may not use (8 atoms): 11 s on 4 vCPUs (AMD EPYC).", "r²SCAN single point, 5 runs (8 atoms): from 14 s (192 k-points, light settings) to 33 s (192 k-points, spin-polarised, light settings) on 4 vCPUs (AMD EPYC), summing to 2.0 min.", "r²SCAN single point, 4 runs (16 atoms, 96 k-points, spin-polarised, light settings): 19 to 25 s each on 16 vCPUs (AMD EPYC), summing to 90 s.", "r²SCAN relaxation, 2 runs (8 atoms): 20 s (540 k-points, 4 steps) and 21 s (240 k-points, 7 steps) on 16 vCPUs (AMD EPYC).", "r²SCAN single point with band energies (8 atoms, 240 k-points, bands at 217 k-points): 20 s on 16 vCPUs (AMD EPYC).", "Together these used 49 vCPU-minutes."]}}